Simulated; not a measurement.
{"formula": "Rb4AgZn3F12", "space_group": "Im-3m", "property": "plasma frequency and Fermi velocity", "method": {"name": "r²SCAN", "program": "The DFT code and BoltzTraP2 26.3.1", "known_error": "In our tests on 28 metals, its plasma frequencies missed the measured ones by 13% in the median and were mostly too high, most of all in the magnets Fe and FeSn, at 1.7 and 2.6 times the measured."}, "notes": ["BoltzTraP2 interpolated the bands from 35 irreducible k-points. The sums over the Fermi surface are at 300 K, without spin–orbit coupling. The plasma frequency is Drude's, unscreened. All electrons are taken to have one mean free path λ, which isn't calculated. Correlations that make electrons heavier are left out.", "These are the figures of the magnetic order that is given, and can change much with that order.", "The remaining notes are on the crystal's structure and ground state.", "Without a U, r²SCAN can turn an insulating oxide or halide with moments into a metal.", "r²SCAN can give a metal moments that are too large, or that the real one lacks, and can choose the wrong order."], "caution": "The crystal's structure or ground state is in some doubt; see the notes after the results.", "values": {"plasma_frequency_eV": 1.07, "rms_fermi_velocity_1e5_m_per_s": 1.67, "resistivity_times_mean_free_path_1e-16_ohm_m2": 74.8, "spin_polarisation_of_current_percent": -100}, "structure": {"cell": {"a": 8.35}, "sites": [["Rb", "8c", 0.25, 0.25, 0.25], ["Ag", "2a", 0, 0, 0], ["Zn", "6b", 0, 0.5, 0.5], ["F", "12d", 0.25, 0, 0.5], ["F", "12e", 0.2659, 0, 0]], "relaxed_in": "r²SCAN", "starting_structure": "a calculated one from the Alexandria database"}, "ground_state": {"method": "r²SCAN", "program": "dft", "energy_above_hull_meV_per_atom": 19, "magnetic_order": "ferromagnetic", "kind_of_order_is_decided_in_this_method": false}, "notes_on_the_results": {"notes": ["The mean plasma frequency is 0.00 eV for the majority spin and 1.07 eV for the minority spin, which add in squares. In these sums the two spins have 0.00 and 0.23 states per eV and atom. With one relaxation time, the current's spin polarisation is 100%, in favour of the minority spin.", "The remaining notes are on the crystal's structure and ground state.", "The magnetic order is undecided, since the lowest states are too close to rank with confidence.", "The Ag ions lie on a symmetry axis and, by a rough count from the net moment, may have their d level partly filled. Uniform strains that split it led to no clearly lower state, but no run started from a Jahn–Teller distortion that alternates from ion to ion. So r²SCAN could have missed a gap that needs such a distortion, or an order of the orbitals or charges.", "The ground state's Fermi level lies about 0.3 eV below a gap of about 3.6 eV, with 1 hole between them for every 20 atoms. A functional without exact exchange, or a high symmetry, can spread out a carrier that the real crystal traps."]}, "run_times": {"this_property": ["r²SCAN single point with band energies, 3 runs (20 atoms, 8×8×8 k-mesh, spin-polarised): from 21 s (bands at 35 k-points) to 99 s (bands at 320 k-points) on 16 vCPUs (Intel Xeon), summing to 2.5 min.", "BoltzTraP2, band interpolation and Boltzmann transport, 2 runs (20 atoms, 4 bands): 2 s (35 irreducible k-points) and 3 s (20 irreducible k-points) on 4 vCPUs (AMD EPYC).", "Together these used 41 vCPU-minutes."]}}